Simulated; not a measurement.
{"formula": "SrSe3", "space_group": "P-42_1m", "property": "pair of antisites", "of": {"defect": "Se and Sr on each other's sites", "ends_as": "another defect, in which an exchanged atom lies far from the site that it was given", "charge": 0}, "method": {"name": "r²SCAN+rVV10 supercell, relaxed in a fixed cell", "program": "dft", "known_error": "It wasn't checked against measurement; in our tests larger cells changed it by up to 0.52 eV, and may change it by more where the two atoms aren't neighbours or leave their sites."}, "notes": ["Two nearby atoms of unlike elements, from among Se and Sr, were exchanged in a supercell of 64 atoms that repeats every 12.9 Å, and all atoms were relaxed in the fixed cell.", "Only the neutral defect was calculated, though in a crystal with a gap a charged one may cost less.", "An element's sites are numbered in the order in which the structure lists them.", "The remaining notes are on the crystal's structure and ground state.", "The gap in r²SCAN+rVV10 is typically 20 to 30% too narrow, by our tests."], "caution": "Some of these results are doubtful; see the notes after them.", "structure": {"cell": {"a": 7.146, "c": 4.016}, "sites": [["Sr", "2a", 0, 0, 0], ["Se", "2c", 0, 0.5, 0.1587], ["Se", "4e", 0.1972, 0.6972, 0.4877]], "relaxed_in": "r²SCAN+rVV10", "starting_structure": "a calculated one from the Alexandria database"}, "values": {"energy_to_exchange_two_nearby_atoms_eV": 2.45}, "ground_state": {"method": "r²SCAN+rVV10", "program": "dft", "energy_above_hull_meV_per_atom": 32, "magnetic_order": "none"}, "notes_on_the_results": {"notes": ["The cheapest pair is Se1–Sr (3.63 Å), whose exchange takes 2.45 eV.", "The exchanged Se ends 1.6 Å from the site that it was given, so the energy is that of what the swap turns into, and not of a plain pair of antisites. The distances that shorten by 0.4 Å or more, to under 3.6 Å, are 2 Se–Sr from 4.01 to 2.98 Å, 2 Se–Se from 3.27 to 2.43 Å, 1 Se–Sr from 3.63 to 3.17 Å, 1 Se–Sr from 4.02 to 3.54 Å and 2 Se–Se from 3.65 to 3.20 Å. In all, 1 Se and 1 Sr move by 1.1 to 1.6 Å.", "The crystal's gap in r²SCAN+rVV10 is 1.38 eV, and the swap leaves no level deep in it, and no free electrons or holes.", "One Sr lies 8.0 Å away, about as far as the supercell reaches, yet its bond to one Se, which is 8.0 Å from the defect, goes from 3.63 to 3.50 Å. So the distortion may be that of the defect and its copies together, and a lone one's may differ. A learned potential (PET-OMat) gave DFT its first guesses, and found no other low minimum by pushing the atoms around this pair, leaving aside any in which it goes back. Also relaxed: Se2–Sr (3.30 Å), 1.41 eV higher; Se2–Sr (3.24 Å), 1.62 eV higher; Se2–Sr (5.54 Å), 2.62 eV higher; Se2–Sr (5.57 Å) from its first guess, 2.75 eV higher; Se2–Sr (5.57 Å) from a pushed guess, 3.04 eV higher. Se2–Sr (5.54 Å), which is much dearer, fails a check, so its own energy is unsure. Of the 32 atoms over 5.1 Å away, it moves 1 by more than the 0.5 Å that is allowed. The largest such move is Sr's 0.52 Å, so the supercell may be too small for it, or the crystal unstable. The relaxation kept any symmetry that the pair has, which may be all that stops its atoms from going back.", "The remaining notes are on the crystal's structure and ground state.", "Learned potentials relaxed some other structures of this formula and put them higher, and DFT didn't calculate them, so one may still be lower."]}, "run_times": {"this_property": ["The learned potential PET-OMat, relaxations of a supercell with an antisite pair, 2 runs (64 atoms): 60 s (3 defect positions) and 69 s (2 defect positions) on 16 vCPUs.", "r²SCAN+rVV10 relaxation in a fixed cell, 8 runs (64 atoms, 4 k-points): from 50 s (7 steps) to 2.2 min (13 steps) on 16 vCPUs, summing to 11 min.", "r²SCAN+rVV10 single point, 14 runs (64 atoms): from 35 s (4 k-points, spin-polarised) to 77 s (16 k-points) on 16 vCPUs, summing to 12 min.", "r²SCAN+rVV10 single point, 2 runs (8 atoms): 7 s (128 k-points) and 8 s (32 k-points) on 4 vCPUs (AMD EPYC).", "Together these used 6.7 vCPU-hours.", "Its runs, timed or not, include those on the perfect crystal."]}}